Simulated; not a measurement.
{"formula": "CaSi(PO4)2", "space_group": "P-3", "property": "relaxed structure and formation energy", "method": {"name": "r²SCAN", "program": "dft", "known_error": "On oxides and halides in our tests, it missed measured formation enthalpies by 0.07 eV per atom and volumes by 1% on average. Its competing phases and elements may have used any of our builds. Put on one zero, their energies agreed within 0.13 meV per atom in nine of ten, but about one magnetic run in fifty ended in another state."}, "notes": ["A learned potential took the relaxation's first steps, and DFT finished it. No distortion of lower symmetry was looked for, except any that an order of spins or orbitals brings, so the crystal may be unstable against one.", "The hull is built from a list of measured and predicted phases of these elements, in the same method. Most of those were relaxed by a learned potential and then loosely by DFT, which in a few left the potential's cell as it was.", "A label such as O1 counts that element's sites, in the structure's order.", "Our list of phases has no other structure of this formula, so none was compared.", "The gap in r²SCAN is typically 20 to 30% too narrow, by our tests."], "values": {"formation_energy_eV_per_atom": -2.75, "energy_above_hull_meV_per_atom": 54, "cohesive_energy_eV_per_atom": 5.77, "band_gap_eV": 6.79, "gap_is_direct": false, "least_direct_gap_eV": 7.08, "density_g_per_cm3": 3.34, "volume_Å3_per_atom": 10.69, "magnetic_order": "none", "dimensions_of_bonding": 3, "is_polar": false, "nearest_neighbours_Å": {"P–O": 1.5, "Si–O": 1.76, "Ca–O": 2.71}, "neighbours": {"Ca": "12 O (6 at 2.71 and 6 at 2.73 Å) [distorted CaO₁₂ cuboctahedron]", "Si": "6 O at 1.76 Å [SiO₆ octahedron]", "P": "4 O (1 at 1.50 and 3 at 1.54 Å)", "O1": "1 P at 1.50 Å and 3 Ca at 2.71 Å", "O2": "1 P at 1.54 Å, 1 Si at 1.76 Å (P–O–Si 141°) and 1 Ca at 2.73 Å"}, "shortest_distances_of_other_pairs_Å": {"Ca–Si": 3.4}, "lowest_mixture_of_other_formulas": [{"formula": "Si5O(PO4)6", "space_group": "R-3", "share_of_atoms": 0.5, "formation_energy_eV_per_atom": -2.603, "structure_is_from": "the Materials Project"}, {"formula": "Ca2P2O7", "space_group": "P4_1", "share_of_atoms": 0.458, "formation_energy_eV_per_atom": -3.003}, {"formula": "SiO2", "space_group": "P3_221", "share_of_atoms": 0.042, "formation_energy_eV_per_atom": -3.021, "structure_is_from": "the Materials Project"}], "energy_above_that_mixture_meV_per_atom": 54}, "structure": {"cell": {"a": 4.666, "c": 6.802}, "sites": [["Ca", "1a", 0, 0, 0], ["Si", "1b", 0, 0, 0.5], ["P", "2d", "1/3", "2/3", 0.2708], ["O", "2d", "1/3", "2/3", 0.0497], ["O", "6g", 0.0589, 0.3258, 0.3435]], "relaxed_in": "r²SCAN", "before_relaxation": {"source": "a calculated one from the Alexandria database", "space_group": "P-3", "cell": {"a": 4.729, "c": 6.928}, "sites": [["Ca", "1a", 0, 0, 0], ["Si", "1b", 0, 0, 0.5], ["P", "2d", "1/3", "2/3", 0.2729], ["O", "2d", "1/3", "2/3", 0.054], ["O", "6g", 0.0639, 0.3257, 0.3444]]}}, "notes_on_the_results": {"notes": ["Through its 12 O, Ca shares faces with 2 Si, and edges with 6 Ca and 6 P. Through its 6 O, Si shares faces with 2 Ca, and corners with 6 P. Through its 4 O, P shares edges with 3 Ca, and corners with 3 Si.", "The formation energy is relative to fcc Ca, diamond Si, black P (measured enthalpies usually start from red P or else from white P, which lies higher) and O₂ molecules.", "No moments survive from a start with parallel spins.", "The band gap is indirect, from A to Γ. The least direct gap lies at M."]}, "run_times": {"relaxation_and_ground_state": ["The learned potential PET-MAD, first guess at the structure, which DFT may not use (12 atoms): 16 s on 4 vCPUs (AMD EPYC).", "r²SCAN single point, 2 runs (12 atoms): 8 s (81 k-points, spin-polarised) and 11 s (384 k-points) on 4 vCPUs (AMD EPYC).", "r²SCAN relaxation (12 atoms, 81 k-points, 6 steps): 12 s on 4 vCPUs (AMD EPYC).", "r²SCAN single point with band energies, 2 runs (12 atoms, 81 k-points): 8 s (bands at 35 k-points) and 11 s (bands at 88 k-points) on 4 vCPUs (AMD EPYC).", "Together these used 4.4 vCPU-minutes."]}}